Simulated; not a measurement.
{"formula": "ZnGeP2", "space_group": "I-42d", "property": "relaxed structure and ground state", "method": {"name": "LDA", "program": "dft", "in_general": "The crystal is relaxed with density functional theory in a plane-wave PAW code, using LDA, the local density approximation, with spin. DFT starts from a learned potential's guess (PET-MAD or PET-OMat) where that lies near the starting structure, and from the starting structure too where the guess goes far. A few collinear magnetic orders are tried wherever a moment survives, and the relaxation keeps the starting symmetry unless such an order lowers it. All this is at 0 K, for perfectly ordered crystals, without zero-point energy, spin–orbit coupling, a Hubbard U or long-range dispersion forces.", "caveats": ["Its PAW files were made for PBE, and in tests two programs' LDA formation energies typically differed by 0.01 eV per atom, and by 0.02 in oxides."]}, "structure": {"cell": {"a": 5.373, "c": 10.626}, "sites": [["Zn", "4a", 0, 0, 0], ["Ge", "4b", 0, 0, 0.5], ["P", "8d", 0.2504, 0.25, 0.125]], "relaxed_in": "LDA", "starting_structure": "a measured one from the Crystallography Open Database", "before_relaxation": {"space_group": "I-42d", "cell": {"a": 5.46, "c": 10.76}, "sites": [["Zn", "4a", 0, 0, 0], ["Ge", "4b", 0, 0, 0.5], ["P", "8d", 0.264, 0.25, 0.125]]}}, "values": {"volume_Å3_per_atom": 19.17, "density_g_per_cm3": 4.33, "formation_energy_eV_per_atom": -0.218, "band_gap_eV": 1.01, "least_direct_gap_eV": 1.18, "magnetic_order": "none"}, "measured": ["Measured at an unlisted temperature: a = 5.460 Å and c = 10.760 Å (Pfister, Acta Crystallographica 11, 221, 1958; COD 2310649). The relaxed volume is 4.4% smaller. In the measured cell, the relaxed fractional coordinates put every atom within 0.08 Å of its measured place."], "notes_on_the_results": {"notes": ["Relaxed ZnGeP₂: space group I-42d, 8 atoms in the primitive cell, 19.17 Å³ per atom, 4.33 g/cm³", "Neighbours: Zn has 4 P at 2.32 Å [ZnP₄ tetrahedron]. Ge has 4 P at 2.32 Å [GeP₄ tetrahedron]. P has 2 Ge at 2.32 Å and 2 Zn at 2.32 Å. The shortest Zn–Zn distance is 3.78 Å, Zn–Ge 3.78 Å and Ge–Ge 3.78 Å.", "Formation energy: −0.218 eV per atom, from hcp Zn (space group P6_3/mmc), Ge (space group Fd-3m) and black P (space group Cmce; measured enthalpies start from red P or else from white P, which lies higher).", "Magnetism: no moments survive from a start with parallel spins.", "Band gap (LDA): 1.01 eV, indirect, from Γ to a point near k = (0.14, 0, 1). The least direct gap is 1.18 eV, at Γ. Here k is in the reciprocal axes of the conventional cell."]}, "run_times": {"this_calculation": ["LDA single point, 2 runs (8 atoms): 10 s (245 k-points) and 18 s (75 k-points, spin-polarised) on 4 vCPUs (Intel Xeon).", "LDA relaxation (8 atoms, 75 k-points, 4 steps): 7 s on 4 vCPUs (Intel Xeon).", "LDA single point with band energies, 2 runs (8 atoms, 75 k-points): 8 s (bands at 62 k-points) and 14 s (bands at 21 k-points) on 4 vCPUs (Intel Xeon).", "Together these used 3.8 vCPU-minutes."]}}